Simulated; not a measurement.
{"formula": "CaIrSi2", "space_group": "Cmcm", "property": "Mössbauer parameters", "of": {"nucleus": "193Ir"}, "method": {"name": "r²SCAN", "program": "dft", "known_error": "These runs use's own PAW data, which differ from the ground state's."}, "notes": ["Spin–orbit coupling is left out, which can move the gradients at and beside Ir. In our tests it moved some heavy elements' by next to nothing, and Bi's in Bi₂Se₃ by over half.", "Where the asymmetry is near 1, the signs and Vzz's axis say little."], "caution": "The crystal's structure or ground state is in some doubt; see the notes after the results.", "values": {"sites": {"Ir": {"isomer_shift_mm_per_s": 0.97, "quadrupole_splitting_mm_per_s": 2.66, "Vzz_1e21_V_per_m2": 15.2, "asymmetry": 0.91, "Vzz_axis": "along b"}}}, "structure": {"cell": {"a": 3.989, "b": 10.813, "c": 6.76}, "sites": [["Ca", "4c", 0, 0.0604, 0.25], ["Ir", "4c", 0, 0.7875, 0.25], ["Si", "8f", 0, 0.3331, 0.0538]], "relaxed_in": "r²SCAN", "starting_structure": "a calculated one from the Alexandria database"}, "ground_state": {"method": "r²SCAN", "program": "dft", "energy_above_hull_meV_per_atom": 75, "magnetic_order": "none"}, "notes_on_the_results": {"notes": ["The parameters are for atoms at rest. Velocities are for the γ ray of 73 keV. The splitting has the sign of eQVzz, for the ground level's tabulated quadrupole moment Q of +751 mb (Stone, IAEA, INDC(NDS)-0833, 2021).", "By Löwdin's projections in the DFT code, Ir's d orbitals hold 8.14 electrons, and dxy + dx²−y² − (dxz + dyz)/2 − dz² is −0.13, with z along the axis of Vzz. These counts move charge from anions to cations, so they compare only between sites with like neighbours, and to about 0.03 electron. A positive imbalance makes Vzz more positive, but uneven p orbitals, which aren't counted, often outweigh it.", "The isomer shift is against Ir metal, from the density at the nucleus by a straight line that is fitted to the measured shifts of 7 sites. So few sites make the known error itself unsure, and five of them are complex ions, which we calculated in salts of our own choice.", "The remaining notes are on the crystal's structure and ground state.", "Another structure of this formula, one from OQMD in space group Cmcm too but with its atoms arranged differently, lies 56 meV per atom below the crystal."]}, "run_times": {"this_property": ["r²SCAN single point with electric field gradients (8 atoms, 2,700 k-points): 1.7 min on 4 vCPUs (Intel Xeon).", "r²SCAN single point with electric field gradients on a coarser k-mesh as a check (8 atoms, 1,344 k-points): 42 s on 4 vCPUs (Intel Xeon).", "r²SCAN single point (8 atoms, 600 k-points): 40 s on 4 vCPUs (Intel Xeon).", "Together these used 12 vCPU-minutes."]}}